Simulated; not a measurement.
{"formula": "EuFe4Sb12", "space_group": "Im-3", "property": "magnetic moments under pressure", "method": {"name": "r²SCAN, from cells of slightly less and more volume with the shape and atoms relaxed, at 0 K", "program": "dft", "known_error": "In our tests of r²SCAN on three strongly magnetic metals, the net moment's fall with pressure was within 12% of the measured one in two of them, but three times too small in YFe₂, and in 29 crystals whose d ln m/d ln V was 1 or more, another meta-GGA found no magnetic order in half, and typically differed by a factor of two in the rest."}, "notes": ["The values leave out spin–orbit coupling.", "The remaining notes are on the crystal's structure and ground state.", "r²SCAN puts Eu's filled 4f levels too high, which narrows the gap of a compound of divalent Eu or closes it, and its volume can be 5% too small. r²SCAN puts the magnetic metals Cr, Fe and Co too low in energy beside many of their compounds, so one that has been made can seem unstable, most of all where that element is among its competing phases.", "r²SCAN can give a metal moments that are too large, or that the real one lacks, and can choose the wrong order."], "caution": "The crystal's structure or ground state is in some doubt; see the notes after the results.", "values": {"log_moment_slope_with_log_volume": 2.09, "hydrostatic_bulk_modulus_GPa": 73.4}, "structure": {"cell": {"a": 9.2}, "sites": [["Eu", "2a", 0, 0, 0], ["Fe", "8c", 0.25, 0.25, 0.25], ["Sb", "24g", 0, 0.1604, 0.3368]], "relaxed_in": "r²SCAN", "starting_structure": "a calculated one from the Open Quantum Materials Database"}, "ground_state": {"method": "r²SCAN", "program": "dft", "energy_above_hull_meV_per_atom": 40, "magnetic_order": "antiferromagnetic", "kind_of_order_is_decided_in_this_method": false}, "notes_on_the_results": {"notes": ["With 2% less and more volume (steps of 0.02 in ln V), and the shape and atoms relaxed, in the same magnetic order, the pressure changes by +1.56 and −1.37 GPa, which is a bulk modulus of 73.4 GPa.", "The integral of the spin density's size, which is 0.83 μB per atom, changes by −4.04% when squeezed and by +4.32% when stretched, so d ln m/d ln V is 2.09.", "The remaining notes are on the crystal's structure and ground state.", "The magnetic order is undecided, since the lowest states are too close to rank with confidence."]}, "run_times": {"this_property": ["r²SCAN relaxation in a fixed cell, 3 runs (34 atoms, 128 k-points, spin-polarised): from 2.4 min (4 steps) to 2.7 min (3 steps) on 16 vCPUs (AMD EPYC), summing to 7.6 min."]}}